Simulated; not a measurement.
{"formula": "Cs3CeSc2Te6", "space_group": "C2/m", "property": "magnetic ground state among collinear orders", "method": {"name": "r²SCAN+rVV10", "program": "dft", "known_error": "On compounds of Ce, Yb and the actinides in our tests, it told rightly whether a magnet has a net moment or is an antiferromagnet in 29 of 41, and gave moments to 30 of 43 that have no magnetic order. Its competing phases and elements may have used any of our builds. Put on one zero, their energies agreed within 0.13 meV per atom in nine of ten, but about one magnetic run in fifty ended in another state."}, "notes": ["The moments are spins alone, and a site's is that within a sphere whose radius is about 0.4 of its atom's shortest bond.", "The values with spin–orbit coupling rest on a further run, with no atom moved and the spins started along c. All the others leave it out. A small change in Ce's spin doesn't show that the coupling matters little.", "r²SCAN leaves the 4f electron of trivalent Ce at the Fermi level, which can make an insulator a metal. A partly filled 4f shell has several states in r²SCAN, and a calculation can end in one that is up to 0.1 eV per atom above the lowest.", "Beside the open 4f shell of trivalent Ce, Eu or Yb, the gap in r²SCAN+rVV10 usually opens at the 4f levels, and was 4 to 8 times too narrow in our tests on five oxides.", "The nearest spins form triangles, whose three spins can't all be opposed. So a non-collinear order, which this search leaves out, may be lower.", "The moment on Ce is the spin alone, without the orbital moment, which opposes the spin and is usually larger."], "caution": "Some of these results are doubtful; see the notes after them.", "values": {"magnetic_order": "antiferromagnetic", "kind_of_order_is_decided_in_this_method": false, "net_moment_μB_per_formula_unit": 0.0, "site_moments_μB": {"Ce": [1.04, -1.04]}, "with_spin_orbit": {"sizes_of_spin_moments_μB": {"Ce": 1.03}}, "without_it_on_the_same_k_points": {"sizes_of_spin_moments_μB": {"Ce": 1.04}}, "list_of_orders": [{"order": "spins opposed in half of the Ce–Ce pairs at 7.70 Å and all at 9.18 Å", "energy_meV_per_magnetic_atom": -0.8}, {"order": "the ground state's order (spins opposed in half of the Ce–Ce pairs at 7.70 Å and none at 9.18 Å)", "energy_meV_per_magnetic_atom": -0.8}, {"order": "spins opposed in none of the Ce–Ce pairs at 7.70 Å and all at 9.18 Å", "energy_meV_per_magnetic_atom": 0.0}, {"order": "parallel spins", "energy_meV_per_magnetic_atom": 0}, {"order": "spins opposed in all of the Ce–Ce pairs at 7.70 Å and none at 9.18 Å", "energy_meV_per_magnetic_atom": 0.1}]}, "structure": {"cell": {"a": 7.698, "b": 13.328, "c": 9.181, "beta": 106.27}, "sites": [["Cs", "2a", 0, 0, 0], ["Cs", "4g", 0, 0.3406, 0], ["Ce", "2d", 0, 0.5, 0.5], ["Sc", "4h", 0, 0.1674, 0.5], ["Te", "4i", 0.2075, 0, 0.6842], ["Te", "8j", 0.2396, 0.323, 0.6876]], "relaxed_in": "r²SCAN+rVV10", "starting_structure": "a calculated one from the Alexandria database"}, "ground_state": {"method": "r²SCAN+rVV10", "program": "dft", "energy_above_hull_meV_per_atom": 15}, "notes_on_the_results": {"notes": ["By their coarse meshes of k-points, the list's energies can be several meV off.", "The magnetic order is undecided, since the lowest states are too close to rank with confidence. One of them has a net moment of 1.0 μB per formula unit, and the values are for another. Spins are opposed in 2/3 of the Ce–Ce pairs at 7.70 Å and in none at 9.18 Å. The spins form alternating (110) layers, 6.5 Å apart. With its spins parallel, the net moment is 1.00 μB per formula unit, which counts the spin outside the spheres too. The spins lie 7.7 Å or more apart and hardly couple, so they would be paramagnetic at all but the lowest temperatures.", "This is the lowest state found from seven collinear starts. The list's distances and energies, per Ce, are from rougher runs with fewer k-points, on the structure relaxed from parallel spins. With the full k-points, and relaxed only where that promised a gain, this state lies 0.8 meV per Ce below parallel spins. Relaxing this order promised next to no gain, so its structure is the one to which the parallel start relaxed. The list leaves out further states, from +0.1 up."]}}